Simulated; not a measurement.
{"material": "amorphous Sc₀.₇Si₀.₃O₁.₆₅ on 4H-SiC", "family": "amorphous insulators on GaN and silicon carbide", "design": {"channel": "4H-SiC", "host": "Sc", "guest": "Si", "share": 0.3, "nitrogen": 0}, "what": "one periodic stack of amorphous Sc₀.₇Si₀.₃O₁.₆₅ and 4H-SiC(0001), with two interfaces", "formula": "Sc28C120H24O78Si132", "method": "Quenched from the melt with the learned potential PET-MAD, and partly relaxed in r²SCAN with the channel's inner planes held. The barriers use this stack's line-up, HSE06 edges for the channel, and dielectric-dependent PBE0 edges for the vibrating glass. The channel is two mirrored halves, whose backs are capped with hydrogen and face each other across a gap.", "check_against_measurements": {"summary": "Barriers for holes were compared with 18 photoemission values from three groups, mostly of simple oxides on GaN. A change of insulator within one group's values was 0.63 eV off, against 1.03 eV for predicting no change, but among the metal oxides alone it was hardly better than predicting no change. Barriers for electrons failed the same check (1.6 eV off, no better than no change), and oxynitrides, the interface's own dipole and the other properties are unchecked.", "properties": {"barrier for holes": {"bar": "missed, with an error in a change of 0.63 eV, where 0.5 was allowed and predicting no change gives 1.03", "least_change_taken_as_resolved": "0.65 eV"}}, "failed": {"barrier for electrons": "an error in a change of 1.63 eV, against a bar of 0.50 and 1.60 for predicting no change"}}, "caveats": ["The hybrid's gaps of these glasses can miss those of real films by about 2 eV either way. Silica's is 9.9 eV against a measured 8.9 (Afanas'ev and Stesmans, 2000), and MgO's barriers on GaN are 2.3 eV for holes and 0.1 for electrons, against a measured 1.2 and 2.8 (Supardan and colleagues, 2019)."], "caution": "Some of these results are doubtful; see the notes after them.", "quench_ps": 13.8, "barriers_ev": {"electrons": 0.874, "holes": 2.828}, "r2scan_gap_at_one_k_point_ev": 2.779, "largest_force_left_ev_angstrom": 0.073, "structure_from_learned_potential": {"lattice_angstrom": [[9.228, 5.328, 0.0], [-9.228, 5.328, 0.0], [0.0, 0.0, 45.618]], "sites_fractional": [["Si", 0.999, 0.5009, 0.6026], ["Si", 0.1686, 0.8414, 0.6028], ["Si", 0.005, 0.0051, 0.6006], ["Si", 0.167, 0.3364, 0.599], ["Si", 0.3396, 0.6692, 0.6017], ["Si", 0.3344, 0.1692, 0.5988], ["Si", 0.4936, 0.4984, 0.6007], ["Si", 0.6692, 0.8379, 0.6009], ["Si", 0.5015, 0.0046, 0.5999], ["Si", 0.67, 0.3348, 0.5995], ["Si", 0.8303, 0.6662, 0.6022], ["Si", 0.8376, 0.1725, 0.6016], ["C", 0.1693, 0.671, 0.5903], ["C", 0.3332, 0.0006, 0.5863], ["C", 0.1677, 0.1695, 0.5859], ["C", 0.333, 0.503, 0.5858], ["C", 0.5023, 0.8367, 0.5872], ["C", 0.5026, 0.3368, 0.5866], ["C", 0.665, 0.6676, 0.5881], ["C", 0.837, 0.0043, 0.5878], ["C", 0.67, 0.1685, 0.5863], ["C", 0.8357, 0.504, 0.5873], ["C", 0.999, 0.8336, 0.5881], ["C", 0.9997, 0.3372, 0.5867], ["Si", 0.1671, 0.6674, 0.5468], ["Si", 0.3329, 0.9993, 0.5454], ["Si", 0.1665, 0.1668, 0.545], ["Si", 0.3334, 0.5008, 0.5451], ["Si", 0.5002, 0.8335, 0.5457], ["Si", 0.5005, 0.3342, 0.5454], ["Si", 0.6665, 0.6668, 0.546], ["Si", 0.8341, 0.0011, 0.5459], ["Si", 0.6676, 0.1669, 0.5454], ["Si", 0.834, 0.5009, 0.5458], ["Si", 0.9998, 0.833, 0.5461], ["Si", 0.9994, 0.334, 0.5456], ["C", 0.1667, 0.5, 0.5319], ["C", 0.3333, 0.8333, 0.5319], ["C", 0.1667, 1.0, 0.5319], ["C", 0.3333, 0.3333, 0.5319], ["C", 0.5, 0.6667, 0.5319], ["C", 0.5, 0.1667, 0.5319], ["C", 0.6667, 0.5, 0.5319], ["C", 0.8333, 0.8333, 0.5319], ["C", 0.6667, 1.0, 0.5319], ["C", 0.8333, 0.3333, 0.5319], ["C", 0.0, 0.6667, 0.5319], ["C", 0.0, 0.1667, 0.5319], ["Si", 0.1667, 0.5, 0.4903], ["Si", 0.3333, 0.8333, 0.4903], ["Si", 0.1667, 1.0, 0.4903], ["Si", 0.3333, 0.3333, 0.4903], ["Si", 0.5, 0.6667, 0.4903], ["Si", 0.5, 0.1667, 0.4903], ["Si", 0.6667, 0.5, 0.4903], ["Si", 0.8333, 0.8333, 0.4903], ["Si", 0.6667, 1.0, 0.4903], ["Si", 0.8333, 0.3333, 0.4903], ["Si", 0.0, 0.6667, 0.4903], ["Si", 0.0, 0.1667, 0.4903], ["C", 0.1667, 0.6667, 0.4765], ["C", 0.3333, 0.0, 0.4765], ["C", 0.1667, 0.1667, 0.4765], ["C", 0.3333, 0.5, 0.4765], ["C", 0.5, 0.8333, 0.4765], ["C", 0.5, 0.3333, 0.4765], ["C", 0.6667, 0.6667, 0.4765], ["C", 0.8333, 0.0, 0.4765], ["C", 0.6667, 0.1667, 0.4765], ["C", 0.8333, 0.5, 0.4765], ["C", 0.0, 0.8333, 0.4765], ["C", 0.0, 0.3333, 0.4765], ["Si", 0.1667, 0.6667, 0.4351], ["Si", 0.3333, 0.0, 0.4351], ["Si", 0.1667, 0.1667, 0.4351], ["Si", 0.3333, 0.5, 0.4351], ["Si", 0.5, 0.8333, 0.4351], ["Si", 0.5, 0.3333, 0.4351], ["Si", 0.6667, 0.6667, 0.4351], ["Si", 0.8333, 0.0, 0.4351], ["Si", 0.6667, 0.1667, 0.4351], ["Si", 0.8333, 0.5, 0.4351], ["Si", 0.0, 0.8333, 0.4351], ["Si", 0.0, 0.3333, 0.4351], ["C", 1.0, 0.5, 0.4215], ["C", 0.1667, 0.8333, 0.4215], ["C", 0.0, 0.0, 0.4215], ["C", 0.1667, 0.3333, 0.4215], ["C", 0.3333, 0.6667, 0.4215], ["C", 0.3333, 0.1667, 0.4215], ["C", 0.5, 0.5, 0.4215], ["C", 0.6667, 0.8333, 0.4215], ["C", 0.5, 1.0, 0.4215], ["C", 0.6667, 0.3333, 0.4215], ["C", 0.8333, 0.6667, 0.4215], ["C", 0.8333, 0.1667, 0.4215], ["Si", 1.0, 0.5, 0.38], ["Si", 0.1667, 0.8333, 0.38], ["Si", 0.0, 0.0, 0.38], ["Si", 0.1667, 0.3333, 0.38], ["Si", 0.3333, 0.6667, 0.38], ["Si", 0.3333, 0.1667, 0.38], ["Si", 0.5, 0.5, 0.38], ["Si", 0.6667, 0.8333, 0.38], ["Si", 0.5, 1.0, 0.38], ["Si", 0.6667, 0.3333, 0.38], ["Si", 0.8333, 0.6667, 0.38], ["Si", 0.8333, 0.1667, 0.38], ["C", 0.1667, 0.6667, 0.3661], ["C", 0.3333, 0.0, 0.3661], ["C", 0.1667, 0.1667, 0.3661], ["C", 0.3333, 0.5, 0.3661], ["C", 0.5, 0.8333, 0.3661], ["C", 0.5, 0.3333, 0.3661], ["C", 0.6667, 0.6667, 0.3661], ["C", 0.8333, 0.0, 0.3661], ["C", 0.6667, 0.1667, 0.3661], ["C", 0.8333, 0.5, 0.3661], ["C", 0.0, 0.8333, 0.3661], ["C", 0.0, 0.3333, 0.3661], ["H", 0.1667, 0.6667, 0.3427], ["H", 0.3333, 0.0, 0.3427], ["H", 0.1667, 0.1667, 0.3427], ["H", 0.3333, 0.5, 0.3427], ["H", 0.5, 0.8333, 0.3427], ["H", 0.5, 0.3333, 0.3427], ["H", 0.6667, 0.6667, 0.3427], ["H", 0.8333, 0.0, 0.3427], ["H", 0.6667, 0.1667, 0.3427], ["H", 0.8333, 0.5, 0.3427], ["H", 0.0, 0.8333, 0.3427], ["H", 0.0, 0.3333, 0.3427], ["Si", 0.0022, 0.4989, 1.0], ["Si", 0.1653, 0.8327, 0.9993], ["Si", 0.0014, 0.9998, 0.0005], ["Si", 0.1671, 0.3328, 0.9991], ["Si", 0.3328, 0.6635, 0.9983], ["Si", 0.3331, 0.1685, 0.9989], ["Si", 0.4987, 0.4971, 0.9984], ["Si", 0.6646, 0.8306, 0.0006], ["Si", 0.5011, 0.001, 0.0005], ["Si", 0.667, 0.3324, 0.0017], ["Si", 0.8333, 0.6683, 0.9996], ["Si", 0.8315, 0.1665, 0.0008], ["C", 0.1684, 0.6671, 0.0131], ["C", 0.3328, 0.0006, 0.0127], ["C", 0.1673, 0.1669, 0.0136], ["C", 0.3342, 0.4993, 0.0133], ["C", 0.4979, 0.8319, 0.0131], ["C", 0.4994, 0.3331, 0.0133], ["C", 0.6647, 0.6637, 0.0135], ["C", 0.8328, 0.9991, 0.0134], ["C", 0.6661, 0.1657, 0.0155], ["C", 0.8348, 0.5012, 0.0133], ["C", 1.0, 0.8328, 0.0143], ["C", 0.9998, 0.3318, 0.0136], ["Si", 0.1673, 0.667, 0.0548], ["Si", 0.333, 0.0002, 0.0547], ["Si", 0.167, 0.1669, 0.055], ["Si", 0.3336, 0.5002, 0.0547], ["Si", 0.4993, 0.8328, 0.0549], ["Si", 0.4992, 0.3332, 0.055], ["Si", 0.666, 0.6656, 0.055], ["Si", 0.8333, 0.9998, 0.0551], ["Si", 0.6665, 0.1664, 0.0559], ["Si", 0.8339, 0.5005, 0.055], ["Si", 1.0, 0.833, 0.0552], ["Si", 0.0002, 0.3332, 0.0551], ["C", 0.1667, 0.5, 0.0689], ["C", 0.3333, 0.8333, 0.0689], ["C", 0.1667, 1.0, 0.0689], ["C", 0.3333, 0.3333, 0.0689], ["C", 0.5, 0.6667, 0.0689], ["C", 0.5, 0.1667, 0.0689], ["C", 0.6667, 0.5, 0.0689], ["C", 0.8333, 0.8333, 0.0689], ["C", 0.6667, 1.0, 0.0689], ["C", 0.8333, 0.3333, 0.0689], ["C", 0.0, 0.6667, 0.0689], ["C", 0.0, 0.1667, 0.0689], ["Si", 0.1667, 0.5, 0.1104], ["Si", 0.3333, 0.8333, 0.1104], ["Si", 0.1667, 1.0, 0.1104], ["Si", 0.3333, 0.3333, 0.1104], ["Si", 0.5, 0.6667, 0.1104], ["Si", 0.5, 0.1667, 0.1104], ["Si", 0.6667, 0.5, 0.1104], ["Si", 0.8333, 0.8333, 0.1104], ["Si", 0.6667, 1.0, 0.1104], ["Si", 0.8333, 0.3333, 0.1104], ["Si", 0.0, 0.6667, 0.1104], ["Si", 0.0, 0.1667, 0.1104], ["C", 0.1667, 0.6667, 0.1242], ["C", 0.3333, 0.0, 0.1242], ["C", 0.1667, 0.1667, 0.1242], ["C", 0.3333, 0.5, 0.1242], ["C", 0.5, 0.8333, 0.1242], ["C", 0.5, 0.3333, 0.1242], ["C", 0.6667, 0.6667, 0.1242], ["C", 0.8333, 0.0, 0.1242], ["C", 0.6667, 0.1667, 0.1242], ["C", 0.8333, 0.5, 0.1242], ["C", 0.0, 0.8333, 0.1242], ["C", 0.0, 0.3333, 0.1242], ["Si", 0.1667, 0.6667, 0.1656], ["Si", 0.3333, 0.0, 0.1656], ["Si", 0.1667, 0.1667, 0.1656], ["Si", 0.3333, 0.5, 0.1656], ["Si", 0.5, 0.8333, 0.1656], ["Si", 0.5, 0.3333, 0.1656], ["Si", 0.6667, 0.6667, 0.1656], ["Si", 0.8333, 0.0, 0.1656], ["Si", 0.6667, 0.1667, 0.1656], ["Si", 0.8333, 0.5, 0.1656], ["Si", 0.0, 0.8333, 0.1656], ["Si", 0.0, 0.3333, 0.1656], ["C", 1.0, 0.5, 0.1793], ["C", 0.1667, 0.8333, 0.1793], ["C", 0.0, 0.0, 0.1793], ["C", 0.1667, 0.3333, 0.1793], ["C", 0.3333, 0.6667, 0.1793], ["C", 0.3333, 0.1667, 0.1793], ["C", 0.5, 0.5, 0.1793], ["C", 0.6667, 0.8333, 0.1793], ["C", 0.5, 1.0, 0.1793], ["C", 0.6667, 0.3333, 0.1793], ["C", 0.8333, 0.6667, 0.1793], ["C", 0.8333, 0.1667, 0.1793], ["Si", 1.0, 0.5, 0.2208], ["Si", 0.1667, 0.8333, 0.2208], ["Si", 0.0, 0.0, 0.2208], ["Si", 0.1667, 0.3333, 0.2208], ["Si", 0.3333, 0.6667, 0.2208], ["Si", 0.3333, 0.1667, 0.2208], ["Si", 0.5, 0.5, 0.2208], ["Si", 0.6667, 0.8333, 0.2208], ["Si", 0.5, 1.0, 0.2208], ["Si", 0.6667, 0.3333, 0.2208], ["Si", 0.8333, 0.6667, 0.2208], ["Si", 0.8333, 0.1667, 0.2208], ["C", 0.1667, 0.6667, 0.2346], ["C", 0.3333, 0.0, 0.2346], ["C", 0.1667, 0.1667, 0.2346], ["C", 0.3333, 0.5, 0.2346], ["C", 0.5, 0.8333, 0.2346], ["C", 0.5, 0.3333, 0.2346], ["C", 0.6667, 0.6667, 0.2346], ["C", 0.8333, 0.0, 0.2346], ["C", 0.6667, 0.1667, 0.2346], ["C", 0.8333, 0.5, 0.2346], ["C", 0.0, 0.8333, 0.2346], ["C", 0.0, 0.3333, 0.2346], ["H", 0.1667, 0.6667, 0.2581], ["H", 0.3333, 0.0, 0.2581], ["H", 0.1667, 0.1667, 0.2581], ["H", 0.3333, 0.5, 0.2581], ["H", 0.5, 0.8333, 0.2581], ["H", 0.5, 0.3333, 0.2581], ["H", 0.6667, 0.6667, 0.2581], ["H", 0.8333, 0.0, 0.2581], ["H", 0.6667, 0.1667, 0.2581], ["H", 0.8333, 0.5, 0.2581], ["H", 0.0, 0.8333, 0.2581], ["H", 0.0, 0.3333, 0.2581], ["Sc", 0.9026, 0.0843, 0.7216], ["O", 0.2451, 0.0921, 0.6825], ["Si", 0.6971, 0.3435, 0.9013], ["Si", 0.0894, 0.6409, 0.7612], ["O", 0.3701, 0.8024, 0.8217], ["O", 0.3642, 0.6674, 0.6376], ["Sc", 0.0473, 0.3579, 0.6636], ["Sc", 0.3158, 0.1759, 0.7629], ["Sc", 0.58, 0.4854, 0.7133], ["O", 0.8245, 0.8008, 0.8541], ["O", 0.9608, 0.1135, 0.864], ["O", 0.5578, 0.3654, 0.9015], ["O", 0.5104, 0.019, 0.6355], ["O", 0.188, 0.5461, 0.8476], ["O", 0.9969, 0.8696, 0.6832], ["O", 0.0033, 0.9953, 0.9647], ["Si", 0.0007, 0.1651, 0.8991], ["O", 0.5249, 0.533, 0.8357], ["O", 0.1679, 0.868, 0.6392], ["O", 0.4944, 0.4903, 0.9619], ["O", 0.0648, 0.1981, 0.69], ["O", 0.8442, 0.1777, 0.6383], ["O", 0.1652, 0.343, 0.6341], ["O", 0.3467, 0.8922, 0.8742], ["O", 0.2232, 0.6515, 0.7427], ["O", 0.2362, 0.1519, 0.8028], ["Si", 0.6284, 0.8152, 0.7515], ["O", 0.6592, 0.3785, 0.8224], ["Sc", 0.8312, 0.8519, 0.9385], ["O", 0.1006, 0.066, 0.7331], ["O", 0.0214, 0.0078, 0.6368], ["Sc", 0.4337, 0.3097, 0.826], ["O", 0.1431, 0.1659, 0.9128], ["Si", 0.3305, 0.0367, 0.874], ["O", 0.7338, 0.6112, 0.7905], ["Sc", 0.1579, 0.4761, 0.9353], ["Sc", 0.3583, 0.5141, 0.8656], ["O", 0.4493, 0.148, 0.8503], ["Sc", 0.7656, 0.7792, 0.6697], ["O", 0.7797, 0.9631, 0.6894], ["Sc", 0.9915, 0.8008, 0.8726], ["O", 0.5989, 0.8106, 0.7869], ["O", 0.1204, 0.6163, 0.9095], ["Sc", 0.9465, 0.8158, 0.7264], ["O", 0.5234, 0.0228, 0.9645], ["Sc", 0.7275, 0.8931, 0.8765], ["O", 0.0809, 0.3626, 0.734], ["O", 0.6694, 0.7472, 0.9093], ["O", 0.8099, 0.2065, 0.7342], ["Sc", 0.5888, 0.1357, 0.7308], ["O", 0.1567, 0.8339, 0.9633], ["O", 0.2803, 0.3045, 0.8539], ["Sc", 0.5183, 0.5883, 0.7914], ["Sc", 0.1681, 0.0041, 0.9377], ["Sc", 0.6529, 0.1935, 0.8374], ["O", 0.5456, 0.6411, 0.6822], ["Sc", 0.4922, 0.1891, 0.6604], ["O", 0.5759, 0.1009, 0.689], ["Sc", 0.3796, 0.3137, 0.9257], ["O", 0.0153, 0.5049, 0.9642], ["O", 0.9353, 0.6181, 0.8537], ["O", 0.7996, 0.878, 0.743], ["O", 0.7682, 0.3205, 0.8706], ["O", 0.4708, 0.3727, 0.782], ["Sc", 0.2851, 0.5189, 0.727], ["Sc", 0.1213, 0.126, 0.8393], ["Sc", 0.6915, 0.4137, 0.7783], ["O", 0.3336, 0.0888, 0.9069], ["O", 0.1193, 0.638, 0.7964], ["Sc", 0.4972, 0.9488, 0.7836], ["O", 0.841, 0.4893, 0.912], ["Si", 0.6655, 0.1702, 0.9525], ["O", 0.6205, 0.3411, 0.7383], ["O", 0.3151, 0.5501, 0.7975], ["O", 0.9241, 0.421, 0.6955], ["Si", 0.2401, 0.6238, 0.8156], ["O", 0.0242, 0.3288, 0.9022], ["O", 0.5732, 0.9281, 0.7422], ["O", 0.9961, 0.8293, 0.9157], ["O", 0.3499, 0.4885, 0.9106], ["O", 0.8393, 0.6791, 0.9638], ["O", 0.6754, 0.3303, 0.6352], ["O", 0.6761, 0.8491, 0.6369], ["O", 0.8091, 0.1681, 0.9648], ["Si", 0.1199, 0.9679, 0.6586], ["O", 0.6599, 0.8182, 0.9648], ["Si", 0.4086, 0.5715, 0.6592], ["O", 0.0542, 0.7652, 0.7528], ["Sc", 0.6726, 0.021, 0.6611], ["O", 0.6624, 0.1917, 0.918], ["O", 0.1697, 0.9839, 0.859], ["Sc", 0.9893, 0.6483, 0.9382], ["O", 0.64, 0.1411, 0.7949], ["O", 0.8528, 0.0242, 0.9121], ["O", 0.2688, 0.499, 0.6824], ["O", 0.9838, 0.4883, 0.6388], ["O", 0.7857, 0.6409, 0.704], ["Sc", 0.8061, 0.488, 0.6659], ["Sc", 0.7474, 0.5961, 0.8339], ["O", 0.3271, 0.1726, 0.9627], ["Si", 0.9367, 0.375, 0.7291], ["O", 0.168, 0.3396, 0.9638], ["Sc", 0.9911, 0.4878, 0.8785], ["O", 0.3282, 0.3147, 0.7218], ["O", 0.6651, 0.3131, 0.9659], ["O", 0.5961, 0.3814, 0.681], ["O", 0.5222, 0.6377, 0.7432], ["O", 0.3339, 0.163, 0.6338], ["O", 0.3361, 0.6532, 0.962], ["O", 0.4058, 0.0519, 0.7586], ["O", 0.6146, 0.9908, 0.852], ["Sc", 0.5028, 0.6544, 0.9376], ["O", 0.8177, 0.6565, 0.6388], ["Si", 0.1904, 0.1764, 0.7053], ["Si", 0.4503, 0.8547, 0.8549], ["O", 0.4661, 0.4904, 0.6363], ["O", 0.4823, 0.7365, 0.8692], ["O", 0.932, 0.4831, 0.7549]]}, "structure_after_r2scan": {"lattice_angstrom": [[9.228, 5.328, 0.0], [-9.228, 5.328, 0.0], [0.0, 0.0, 45.618]], "sites_fractional": [["Si", 0.9982, 0.4993, 0.6026], ["Si", 0.1676, 0.8398, 0.6028], ["Si", 0.0042, 0.0032, 0.6006], ["Si", 0.1667, 0.3348, 0.599], ["Si", 0.3387, 0.6675, 0.6017], ["Si", 0.3341, 0.1682, 0.5989], ["Si", 0.493, 0.4971, 0.6006], ["Si", 0.6683, 0.8356, 0.6008], ["Si", 0.5003, 0.0026, 0.5996], ["Si", 0.6686, 0.333, 0.5994], ["Si", 0.8293, 0.6642, 0.6022], ["Si", 0.8362, 0.1701, 0.6015], ["C", 0.1686, 0.6697, 0.5905], ["C", 0.3324, 0.9994, 0.5864], ["C", 0.1671, 0.168, 0.5861], ["C", 0.3323, 0.5016, 0.5858], ["C", 0.5014, 0.835, 0.5872], ["C", 0.5019, 0.3359, 0.5867], ["C", 0.6643, 0.6659, 0.5881], ["C", 0.8362, 0.0025, 0.5878], ["C", 0.669, 0.1671, 0.5863], ["C", 0.8348, 0.5023, 0.5874], ["C", 0.9981, 0.8321, 0.5881], ["C", 0.9992, 0.3355, 0.5868], ["Si", 0.167, 0.6673, 0.5468], ["Si", 0.3327, 0.9991, 0.5454], ["Si", 0.1664, 0.1667, 0.5452], ["Si", 0.3332, 0.5005, 0.5452], ["Si", 0.5001, 0.8333, 0.5457], ["Si", 0.5004, 0.3341, 0.5454], ["Si", 0.6662, 0.6663, 0.546], ["Si", 0.834, 0.0007, 0.5459], ["Si", 0.6675, 0.1667, 0.5454], ["Si", 0.8339, 0.5006, 0.5458], ["Si", 0.9995, 0.8327, 0.5461], ["Si", 0.9992, 0.3336, 0.5456], ["C", 0.1667, 0.5, 0.5319], ["C", 0.3333, 0.8333, 0.5319], ["C", 0.1667, 1.0, 0.5319], ["C", 0.3333, 0.3333, 0.5319], ["C", 0.5, 0.6667, 0.5319], ["C", 0.5, 0.1667, 0.5319], ["C", 0.6667, 0.5, 0.5319], ["C", 0.8333, 0.8333, 0.5319], ["C", 0.6667, 1.0, 0.5319], ["C", 0.8333, 0.3333, 0.5319], ["C", 0.0, 0.6667, 0.5319], ["C", 0.0, 0.1667, 0.5319], ["Si", 0.1667, 0.5, 0.4903], ["Si", 0.3333, 0.8333, 0.4903], ["Si", 0.1667, 1.0, 0.4903], ["Si", 0.3333, 0.3333, 0.4903], ["Si", 0.5, 0.6667, 0.4903], ["Si", 0.5, 0.1667, 0.4903], ["Si", 0.6667, 0.5, 0.4903], ["Si", 0.8333, 0.8333, 0.4903], ["Si", 0.6667, 1.0, 0.4903], ["Si", 0.8333, 0.3333, 0.4903], ["Si", 0.0, 0.6667, 0.4903], ["Si", 0.0, 0.1667, 0.4903], ["C", 0.1667, 0.6667, 0.4765], ["C", 0.3333, 0.0, 0.4765], ["C", 0.1667, 0.1667, 0.4765], ["C", 0.3333, 0.5, 0.4765], ["C", 0.5, 0.8333, 0.4765], ["C", 0.5, 0.3333, 0.4765], ["C", 0.6667, 0.6667, 0.4765], ["C", 0.8333, 0.0, 0.4765], ["C", 0.6667, 0.1667, 0.4765], ["C", 0.8333, 0.5, 0.4765], ["C", 0.0, 0.8333, 0.4765], ["C", 0.0, 0.3333, 0.4765], ["Si", 0.1667, 0.6667, 0.4351], ["Si", 0.3333, 0.0, 0.4351], ["Si", 0.1667, 0.1667, 0.4351], ["Si", 0.3333, 0.5, 0.4351], ["Si", 0.5, 0.8333, 0.4351], ["Si", 0.5, 0.3333, 0.4351], ["Si", 0.6667, 0.6667, 0.4351], ["Si", 0.8333, 0.0, 0.4351], ["Si", 0.6667, 0.1667, 0.4351], ["Si", 0.8333, 0.5, 0.4351], ["Si", 0.0, 0.8333, 0.4351], ["Si", 0.0, 0.3333, 0.4351], ["C", 1.0, 0.5, 0.4215], ["C", 0.1667, 0.8333, 0.4215], ["C", 0.0, 0.0, 0.4215], ["C", 0.1667, 0.3333, 0.4215], ["C", 0.3333, 0.6667, 0.4215], ["C", 0.3333, 0.1667, 0.4215], ["C", 0.5, 0.5, 0.4215], ["C", 0.6667, 0.8333, 0.4215], ["C", 0.5, 1.0, 0.4215], ["C", 0.6667, 0.3333, 0.4215], ["C", 0.8333, 0.6667, 0.4215], ["C", 0.8333, 0.1667, 0.4215], ["Si", 1.0, 0.5, 0.38], ["Si", 0.1667, 0.8333, 0.38], ["Si", 0.0, 0.0, 0.38], ["Si", 0.1667, 0.3333, 0.38], ["Si", 0.3333, 0.6667, 0.38], ["Si", 0.3333, 0.1667, 0.38], ["Si", 0.5, 0.5, 0.38], ["Si", 0.6667, 0.8333, 0.38], ["Si", 0.5, 1.0, 0.38], ["Si", 0.6667, 0.3333, 0.38], ["Si", 0.8333, 0.6667, 0.38], ["Si", 0.8333, 0.1667, 0.38], ["C", 0.1667, 0.6667, 0.3661], ["C", 0.3333, 0.0, 0.3661], ["C", 0.1667, 0.1667, 0.3661], ["C", 0.3333, 0.5, 0.3661], ["C", 0.5, 0.8333, 0.3661], ["C", 0.5, 0.3333, 0.3661], ["C", 0.6667, 0.6667, 0.3661], ["C", 0.8333, 0.0, 0.3661], ["C", 0.6667, 0.1667, 0.3661], ["C", 0.8333, 0.5, 0.3661], ["C", 0.0, 0.8333, 0.3661], ["C", 0.0, 0.3333, 0.3661], ["H", 0.1667, 0.6667, 0.3427], ["H", 0.3333, 0.0, 0.3427], ["H", 0.1667, 0.1667, 0.3427], ["H", 0.3333, 0.5, 0.3427], ["H", 0.5, 0.8333, 0.3427], ["H", 0.5, 0.3333, 0.3427], ["H", 0.6667, 0.6667, 0.3427], ["H", 0.8333, 0.0, 0.3427], ["H", 0.6667, 0.1667, 0.3427], ["H", 0.8333, 0.5, 0.3427], ["H", 0.0, 0.8333, 0.3427], ["H", 0.0, 0.3333, 0.3427], ["Si", 0.0013, 0.4976, 0.0003], ["Si", 0.1646, 0.8312, 0.9995], ["Si", 0.0009, 0.9988, 0.0004], ["Si", 0.1659, 0.3313, 0.9993], ["Si", 0.3321, 0.6624, 0.9985], ["Si", 0.3321, 0.167, 0.9992], ["Si", 0.4979, 0.4958, 0.9987], ["Si", 0.6642, 0.8297, 0.0005], ["Si", 0.5003, 0.9999, 0.0006], ["Si", 0.666, 0.3313, 0.0016], ["Si", 0.8326, 0.6669, 0.9998], ["Si", 0.8308, 0.1656, 0.0008], ["C", 0.1678, 0.6659, 0.0131], ["C", 0.3322, 0.9993, 0.0127], ["C", 0.1665, 0.1659, 0.0136], ["C", 0.3333, 0.4981, 0.0133], ["C", 0.4975, 0.8311, 0.0129], ["C", 0.4989, 0.3319, 0.0133], ["C", 0.6643, 0.663, 0.0135], ["C", 0.8323, 0.9985, 0.0131], ["C", 0.6655, 0.165, 0.0155], ["C", 0.834, 0.4998, 0.0132], ["C", 0.9995, 0.8319, 0.0142], ["C", 0.999, 0.3307, 0.0137], ["Si", 0.1672, 0.6667, 0.0548], ["Si", 0.3329, 0.9999, 0.0547], ["Si", 0.1668, 0.1666, 0.055], ["Si", 0.3335, 0.4998, 0.0547], ["Si", 0.499, 0.8325, 0.0549], ["Si", 0.4993, 0.3331, 0.055], ["Si", 0.6659, 0.6655, 0.055], ["Si", 0.8332, 0.9997, 0.055], ["Si", 0.6664, 0.1663, 0.0559], ["Si", 0.8337, 0.5003, 0.055], ["Si", 0.9999, 0.833, 0.0552], ["Si", 0.9999, 0.3328, 0.0551], ["C", 0.1667, 0.5, 0.0689], ["C", 0.3333, 0.8333, 0.0689], ["C", 0.1667, 1.0, 0.0689], ["C", 0.3333, 0.3333, 0.0689], ["C", 0.5, 0.6667, 0.0689], ["C", 0.5, 0.1667, 0.0689], ["C", 0.6667, 0.5, 0.0689], ["C", 0.8333, 0.8333, 0.0689], ["C", 0.6667, 1.0, 0.0689], ["C", 0.8333, 0.3333, 0.0689], ["C", 0.0, 0.6667, 0.0689], ["C", 0.0, 0.1667, 0.0689], ["Si", 0.1667, 0.5, 0.1104], ["Si", 0.3333, 0.8333, 0.1104], ["Si", 0.1667, 1.0, 0.1104], ["Si", 0.3333, 0.3333, 0.1104], ["Si", 0.5, 0.6667, 0.1104], ["Si", 0.5, 0.1667, 0.1104], ["Si", 0.6667, 0.5, 0.1104], ["Si", 0.8333, 0.8333, 0.1104], ["Si", 0.6667, 1.0, 0.1104], ["Si", 0.8333, 0.3333, 0.1104], ["Si", 0.0, 0.6667, 0.1104], ["Si", 0.0, 0.1667, 0.1104], ["C", 0.1667, 0.6667, 0.1242], ["C", 0.3333, 0.0, 0.1242], ["C", 0.1667, 0.1667, 0.1242], ["C", 0.3333, 0.5, 0.1242], ["C", 0.5, 0.8333, 0.1242], ["C", 0.5, 0.3333, 0.1242], ["C", 0.6667, 0.6667, 0.1242], ["C", 0.8333, 0.0, 0.1242], ["C", 0.6667, 0.1667, 0.1242], ["C", 0.8333, 0.5, 0.1242], ["C", 0.0, 0.8333, 0.1242], ["C", 0.0, 0.3333, 0.1242], ["Si", 0.1667, 0.6667, 0.1656], ["Si", 0.3333, 0.0, 0.1656], ["Si", 0.1667, 0.1667, 0.1656], ["Si", 0.3333, 0.5, 0.1656], ["Si", 0.5, 0.8333, 0.1656], ["Si", 0.5, 0.3333, 0.1656], ["Si", 0.6667, 0.6667, 0.1656], ["Si", 0.8333, 0.0, 0.1656], ["Si", 0.6667, 0.1667, 0.1656], ["Si", 0.8333, 0.5, 0.1656], ["Si", 0.0, 0.8333, 0.1656], ["Si", 0.0, 0.3333, 0.1656], ["C", 1.0, 0.5, 0.1793], ["C", 0.1667, 0.8333, 0.1793], ["C", 0.0, 0.0, 0.1793], ["C", 0.1667, 0.3333, 0.1793], ["C", 0.3333, 0.6667, 0.1793], ["C", 0.3333, 0.1667, 0.1793], ["C", 0.5, 0.5, 0.1793], ["C", 0.6667, 0.8333, 0.1793], ["C", 0.5, 1.0, 0.1793], ["C", 0.6667, 0.3333, 0.1793], ["C", 0.8333, 0.6667, 0.1793], ["C", 0.8333, 0.1667, 0.1793], ["Si", 1.0, 0.5, 0.2208], ["Si", 0.1667, 0.8333, 0.2208], ["Si", 0.0, 0.0, 0.2208], ["Si", 0.1667, 0.3333, 0.2208], ["Si", 0.3333, 0.6667, 0.2208], ["Si", 0.3333, 0.1667, 0.2208], ["Si", 0.5, 0.5, 0.2208], ["Si", 0.6667, 0.8333, 0.2208], ["Si", 0.5, 1.0, 0.2208], ["Si", 0.6667, 0.3333, 0.2208], ["Si", 0.8333, 0.6667, 0.2208], ["Si", 0.8333, 0.1667, 0.2208], ["C", 0.1667, 0.6667, 0.2346], ["C", 0.3333, 0.0, 0.2346], ["C", 0.1667, 0.1667, 0.2346], ["C", 0.3333, 0.5, 0.2346], ["C", 0.5, 0.8333, 0.2346], ["C", 0.5, 0.3333, 0.2346], ["C", 0.6667, 0.6667, 0.2346], ["C", 0.8333, 0.0, 0.2346], ["C", 0.6667, 0.1667, 0.2346], ["C", 0.8333, 0.5, 0.2346], ["C", 0.0, 0.8333, 0.2346], ["C", 0.0, 0.3333, 0.2346], ["H", 0.1667, 0.6667, 0.2581], ["H", 0.3333, 0.0, 0.2581], ["H", 0.1667, 0.1667, 0.2581], ["H", 0.3333, 0.5, 0.2581], ["H", 0.5, 0.8333, 0.2581], ["H", 0.5, 0.3333, 0.2581], ["H", 0.6667, 0.6667, 0.2581], ["H", 0.8333, 0.0, 0.2581], ["H", 0.6667, 0.1667, 0.2581], ["H", 0.8333, 0.5, 0.2581], ["H", 0.0, 0.8333, 0.2581], ["H", 0.0, 0.3333, 0.2581], ["Sc", 0.8956, 0.073, 0.7215], ["O", 0.2382, 0.0841, 0.6825], ["Si", 0.6949, 0.3395, 0.9015], ["Si", 0.0851, 0.6312, 0.7615], ["O", 0.3669, 0.7926, 0.8215], ["O", 0.363, 0.6647, 0.6377], ["Sc", 0.0429, 0.3508, 0.663], ["Sc", 0.3123, 0.1657, 0.7632], ["Sc", 0.5768, 0.4753, 0.7137], ["O", 0.8268, 0.7946, 0.8543], ["O", 0.9632, 0.1128, 0.8637], ["O", 0.5554, 0.3613, 0.9015], ["O", 0.5089, 0.0153, 0.6354], ["O", 0.1873, 0.5386, 0.8481], ["O", 0.9905, 0.8623, 0.6833], ["O", 0.0032, 0.9932, 0.9645], ["Si", 0.0016, 0.1608, 0.899], ["O", 0.5251, 0.5246, 0.8361], ["O", 0.1651, 0.8647, 0.6393], ["O", 0.4935, 0.4888, 0.962], ["O", 0.0588, 0.19, 0.6904], ["O", 0.8408, 0.1729, 0.6383], ["O", 0.1646, 0.3402, 0.6342], ["O", 0.3478, 0.8833, 0.8743], ["O", 0.2189, 0.6432, 0.7427], ["O", 0.2359, 0.1412, 0.8033], ["Si", 0.6252, 0.8062, 0.7519], ["O", 0.6571, 0.37, 0.8231], ["Sc", 0.831, 0.848, 0.9389], ["O", 0.0974, 0.0578, 0.7333], ["O", 0.0192, 0.0048, 0.6369], ["Sc", 0.4324, 0.301, 0.8264], ["O", 0.1447, 0.163, 0.9125], ["Si", 0.3307, 0.0276, 0.8745], ["O", 0.7303, 0.5984, 0.7906], ["Sc", 0.1562, 0.4726, 0.9361], ["Sc", 0.3577, 0.5053, 0.8661], ["O", 0.4493, 0.1388, 0.8507], ["Sc", 0.7596, 0.7709, 0.6697], ["O", 0.7729, 0.9541, 0.6896], ["Sc", 0.9919, 0.7913, 0.8731], ["O", 0.5967, 0.8016, 0.7873], ["O", 0.1176, 0.6125, 0.9097], ["Sc", 0.9434, 0.8066, 0.7267], ["O", 0.5218, 0.021, 0.9645], ["Sc", 0.7278, 0.8848, 0.8765], ["O", 0.0796, 0.3556, 0.7345], ["O", 0.6684, 0.7422, 0.9094], ["O", 0.807, 0.1985, 0.7339], ["Sc", 0.5852, 0.126, 0.7306], ["O", 0.1557, 0.8305, 0.9634], ["O", 0.2796, 0.2956, 0.8541], ["Sc", 0.5176, 0.5784, 0.7918], ["Sc", 0.1685, 0.9998, 0.938], ["Sc", 0.6537, 0.1872, 0.8377], ["O", 0.5406, 0.6353, 0.6824], ["Sc", 0.4913, 0.1834, 0.6598], ["O", 0.5738, 0.0941, 0.6889], ["Sc", 0.3783, 0.3109, 0.9266], ["O", 0.0139, 0.5023, 0.9643], ["O", 0.9341, 0.6089, 0.8537], ["O", 0.7964, 0.8695, 0.7435], ["O", 0.7657, 0.3154, 0.8709], ["O", 0.4678, 0.3618, 0.7823], ["Sc", 0.2825, 0.5122, 0.7267], ["Sc", 0.1202, 0.116, 0.8397], ["Sc", 0.6852, 0.3974, 0.7789], ["O", 0.3335, 0.0803, 0.9072], ["O", 0.1146, 0.6232, 0.7966], ["Sc", 0.4959, 0.9435, 0.784], ["O", 0.8391, 0.4852, 0.9121], ["Si", 0.6637, 0.1682, 0.9527], ["O", 0.6132, 0.3286, 0.7386], ["O", 0.3142, 0.5396, 0.7982], ["O", 0.9226, 0.4133, 0.6955], ["Si", 0.2376, 0.6132, 0.8158], ["O", 0.0235, 0.3236, 0.9026], ["O", 0.571, 0.9202, 0.7428], ["O", 0.9954, 0.825, 0.9158], ["O", 0.3489, 0.4846, 0.9108], ["O", 0.8378, 0.6762, 0.9639], ["O", 0.673, 0.3268, 0.6352], ["O", 0.6747, 0.8445, 0.6369], ["O", 0.8079, 0.1672, 0.9648], ["Si", 0.1136, 0.9608, 0.6587], ["O", 0.6593, 0.8161, 0.9646], ["Si", 0.4049, 0.5665, 0.6591], ["O", 0.0485, 0.7556, 0.7539], ["Sc", 0.6685, 0.0139, 0.6607], ["O", 0.6605, 0.1879, 0.9181], ["O", 0.1701, 0.9754, 0.8595], ["Sc", 0.9873, 0.6446, 0.9387], ["O", 0.6392, 0.141, 0.7941], ["O", 0.8542, 0.018, 0.9115], ["O", 0.2648, 0.4927, 0.6822], ["O", 0.9817, 0.4842, 0.6388], ["O", 0.7818, 0.633, 0.7043], ["Sc", 0.8046, 0.4823, 0.6655], ["Sc", 0.748, 0.5881, 0.834], ["O", 0.3258, 0.1698, 0.9629], ["Si", 0.9351, 0.3668, 0.729], ["O", 0.1663, 0.3359, 0.9639], ["Sc", 0.9902, 0.481, 0.8791], ["O", 0.3237, 0.3074, 0.7217], ["O", 0.6629, 0.3111, 0.9658], ["O", 0.5956, 0.3743, 0.6815], ["O", 0.5197, 0.6294, 0.7436], ["O", 0.3351, 0.1633, 0.634], ["O", 0.3347, 0.6505, 0.962], ["O", 0.4027, 0.042, 0.7591], ["O", 0.6125, 0.9821, 0.8504], ["Sc", 0.5014, 0.6521, 0.9381], ["O", 0.8154, 0.6519, 0.6389], ["Si", 0.1851, 0.169, 0.7054], ["Si", 0.4493, 0.8455, 0.8544], ["O", 0.4657, 0.4882, 0.6364], ["O", 0.4828, 0.7284, 0.8686], ["O", 0.9286, 0.4737, 0.7547]]}, "definitions": "The barrier for holes is the channel's valence edge less the insulator's, and that for electrons is the insulator's conduction edge less the channel's. By our own rule, the glass's valence edge passes over one filled level for every 20 anions, which in oxides usually puts it 0.2 to 0.7 eV under the highest, and with nitrogen can put it further. Its conduction edge passes over up to as many empty levels that are spread over fewer than ten atoms.", "notes_on_the_results": {"known_limit": "Against 12 measured cases on GaN and SiC, ten of this method's conduction edges were within about 0.8 eV, as often high as low. MgO's was about 3 eV too low, and that of an oxide of Al and Ti 1.5 eV too high. So a change in the barrier for electrons between insulators was no better than predicting none. "}, "run_times": ["r²SCAN and HSE06 on the channel's crystal (8 atoms): 8 s on 16 vCPUs (Intel Xeon).", "melt, quench and vibrations of the glass with PET-MAD, 6 runs (106 atoms): 912 to 1,011 s each on 4 vCPUs (Intel Xeon).", "r²SCAN relaxation of the glass in the DFT code, 6 runs (106 atoms): 208 to 504 s each on 16 vCPUs (AMD EPYC, Intel Xeon).", "levels of the glass in the DFT code, once with HSE06 and twice with dielectric-dependent PBE0, 6 runs (106 atoms): 251 to 939 s each on 16 vCPUs (AMD EPYC, Intel Xeon).", "melt and quench of the insulator on the channel with PET-MAD, 10 runs (286 atoms): 1,022 to 4,413 s each on 16 vCPUs (AMD EPYC, Intel Xeon).", "r²SCAN relaxation of the stack in the DFT code, 10 runs (382 atoms): 162 to 397 s each on 16 vCPUs (AMD EPYC, Intel Xeon)."]}